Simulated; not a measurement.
{"formula": "LiSr2CuP2", "space_group": "P-6m2", "property": "band gap", "method": {"name": "HSE06, without phonons or spin–orbit coupling, but for the values that name the coupling", "program": "dft", "known_error": "In our tests on 80 compounds of Cu or Ag, HSE06 missed the measured gap by 0.35 eV on average, and was usually too narrow."}, "notes": ["HSE06's band edges were sought on its k-mesh, at points where the ground state's bands lie at or near their edges, and where its own levels pointed to a narrower gap. So a place that symmetry doesn't fix is usually taken from those bands, and is only rough.", "Coordinates of k are in the reciprocal axes of the conventional cell."], "values": {"band_gap_eV": 1.34, "gap_type": "indirect", "valence_top_at": "Γ", "conduction_bottom_at": "near k = (0.5, 0, 0.31)", "least_direct_gap_eV": 1.49, "least_direct_gap_at": "Γ", "band_gap_with_spin_orbit_eV": 1.32}, "structure": {"cell": {"a": 4.221, "c": 8.291}, "sites": [["Li", "1a", 0, 0, 0], ["Sr", "2h", "1/3", "2/3", 0.2496], ["Cu", "1f", "2/3", "1/3", 0.5], ["P", "1b", 0, 0, 0.5], ["P", "1e", "2/3", "1/3", 0]], "relaxed_in": "r²SCAN", "starting_structure": "a calculated one from the Open Quantum Materials Database"}, "ground_state": {"method": "r²SCAN", "program": "dft", "energy_above_hull_meV_per_atom": 20, "band_gap_eV": 0.89, "magnetic_order": "none"}, "notes_on_the_results": {"notes": ["The gap with spin–orbit coupling is HSE06's, less the 0.02 eV that the coupling takes from the gap in r²SCAN on this structure."]}, "run_times": {"this_property": ["HSE06 single point with band energies, 2 runs (6 atoms, 196 k-points): 24 s (bands at 4 k-points) and 30 s (bands at 1 k-point) on 16 vCPUs (Intel Xeon).", "r²SCAN+SOC single point with band energies (6 atoms, 196 k-points, with a search for the band edges over many further k-points): 9 s on 16 vCPUs (AMD EPYC).", "Together these used 17 vCPU-minutes.", "Of these, the runs added for a study of the band edges with spin–orbit coupling (methods run: r²SCAN+SOC) used 2.4 vCPU-minutes.", "A calculation may also rest on runs that weren't added for it."]}}